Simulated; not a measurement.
{"formula": "Zr6MnSb2", "space_group": "P-62m", "property": "Bader charges", "method": {"name": "r²SCAN, with Bader's analysis of the density", "program": "our DFT code", "known_error": "In our tests on over 100 crystals, our DFT code's and VASP's mean charges of an element differed by 0.01 e in the median, and by about 0.3 e at most, in perchlorates, where our DFT code's match a calculation with all the electrons."}, "notes": ["Sites are numbered by element in the order of the structure's list, and are given only where an element's atoms differ by 0.05 e or more.", "A Bader charge is not an oxidation state: in a salt it's usually smaller, and in an alloy it also counts how the atoms share the space.", "Our own script averages the atoms' charges, and gives any maximum of the density on a bond between two like atoms of a non-metal or metalloid to those atoms.", "Electrons between the atoms, as in an electride, count as an atom's unless the density has a maximum there.", "The values leave out spin–orbit coupling.", "The remaining notes are on the crystal's structure and ground state.", "r²SCAN can give a metal moments that are too large, or that the real one lacks, and can choose the wrong order."], "values": {"mean_charges_e": {"Zr": 0.95, "Mn": -1.99, "Sb": -1.86}, "charges_of_unlike_sites_e": {"Zr1": 1.01, "Zr2": 0.89}, "mean_basin_volumes_Å3": {"Zr": 18.4, "Mn": 23.7, "Sb": 31.4}}, "structure": {"cell": {"a": 7.754, "c": 3.773}, "sites": [["Zr", "3f", 0.4022, 0, 0], ["Zr", "3g", 0.7575, 0, 0.5], ["Mn", "1a", 0, 0, 0], ["Sb", "2d", "1/3", "2/3", 0.5]], "relaxed_in": "r²SCAN", "starting_structure": "a calculated one from the Open Quantum Materials Database"}, "ground_state": {"method": "r²SCAN", "program": "our DFT code", "energy_above_hull_meV_per_atom": 0, "magnetic_order": "antiferromagnetic"}, "run_times": {"this_property": ["Our DFT code, r²SCAN single point with Bader charges (18 atoms, 312 k-points, spin-polarised): 2.3 min on 16 vCPUs (AMD EPYC)."]}}